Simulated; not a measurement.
{"material": "Cu₃Au(111) on LaAlO₃(10−14) (rhombohedral perovskite structure)", "family": "metal films on oxides and halides", "design": {"metal": "Cu3Au(111)", "substrate": "LaAlO3(10-14)"}, "interface": "Cu₃Au(111) on LaAlO₃(10−14) (rhombohedral perovskite structure)", "metal_structure": "L1₂", "model": "A clean film on a clean face, at 0 K. It is strained to a common cell with at least six of its atoms to a layer, and never to a smaller one or a multiple of that, even where the two lattices match, so it usually meets the face at many different sites. The work of adhesion is the work to part them, or twice the metal's surface energy if that is less. The contact angle follows from it by the Young–Dupré equation.", "method": "r²SCAN+rVV10 with PAW at 450 eV, in the DFT code. The learned potential PET-MAD searched for the face's reconstruction and the film's placing, and DFT relaxed the lowest that it found, with the ceramic's lower half held and the film's outer layers rigid. There is no dipole correction. Each material's crystal and surface energy, and an insulator's band edges, were calculated once beforehand, and aren't among this design's timed runs.", "check_against_measurements": {"summary": "The work of adhesion was compared with published wetting, mostly read at second hand (Harding 1970, Ogino 1973, Li 1992, Gladkikh 2015, and others). Nearly all is of liquid drops, whose works were divided by 0.78, the median ratio of the liquids' measured tensions to the calculated surface energies. On 46 pairs, changes were 0.73 J/m² off, against 0.84 for predicting none, but changes of substrate alone were no better than predicting none, and Fe, Co and Ni on silica came out about 1 J/m² too low. So the least change is supported only for a change of metal. A single contact angle, fitted to all pairs, does better, at 0.60. Pairs that reacted in the laboratory were left out, though some are allowed here, such as Ti on MgO. The angle was not scored, and the height and the barrier are unchecked. Three pairs that were found later, on Y₂O₃ and BaTiO₃, were missed by 0.4 to 0.6 J/m², and leave those figures nearly as they are. Only 16 of the listed crystals were compared, so the rest are unchecked, as are films of Sb, Bi and compounds.", "properties": {"work of adhesion": {"bar": "missed, with an error in a change of 0.73 J/m² where at most 0.45 was allowed, and 73% of signs right where 80% were needed", "least_change_taken_as_resolved": "0.8 J/m²"}}, "failed": {"a work of adhesion's change between two substrates": "an error in a change of 0.68 J/m², against a bar of 0.45 and 0.60 for predicting no change"}}, "warnings": ["The film is perfectly ordered, and none of its elements is let gather at a face. Its contact angle is only formal."], "work_of_adhesion_J_per_m2": 1.12, "work_to_part_J_per_m2": 1.12, "work_to_part_before_sides_relax_J_per_m2": 1.3, "work_to_part_by_PET_MAD_J_per_m2": 0.76, "given_back_as_sides_relax_J_per_m2": {"film": 0.09, "ceramic": 0.09}, "contact_angle_degrees": 108, "metal_surface_energy_J_per_m2": 1.63, "ceramic_surface_energy_mean_of_both_faces_J_per_m2": 1.85, "first_layer_above_highest_ceramic_atom_angstrom": 1.99, "first_layer_to_nearest_ceramic_atom": {"Au–O": {"least_angstrom": 2.97, "mean_angstrom": 3.09, "film_atoms": 5, "film_atoms_near_the_least": 5, "near_means_within_angstrom": 0.35}, "Au–La": {"least_angstrom": 3.12, "mean_angstrom": 3.5, "film_atoms": 5, "film_atoms_near_the_least": 2, "near_means_within_angstrom": 0.35}, "Au–Al": {"least_angstrom": 3.27, "mean_angstrom": 3.58, "film_atoms": 5, "film_atoms_near_the_least": 4, "near_means_within_angstrom": 0.35}, "Cu–O": {"least_angstrom": 1.95, "mean_angstrom": 2.61, "film_atoms": 15, "film_atoms_near_the_least": 6, "near_means_within_angstrom": 0.35}, "Cu–La": {"least_angstrom": 3.14, "mean_angstrom": 3.54, "film_atoms": 15, "film_atoms_near_the_least": 6, "near_means_within_angstrom": 0.35}, "Cu–Al": {"least_angstrom": 3.15, "mean_angstrom": 3.64, "film_atoms": 15, "film_atoms_near_the_least": 9, "near_means_within_angstrom": 0.35}}, "in_the_top_angstrom_of_a_cell_of_the_bare_face": "4 O and 2 La", "area_angstrom2": 121.5, "film_principal_strains": [0.0694, -0.0501], "angle_as_laid_between_film_shortest_in_plane_bond_and_face_shortest_repeat_degrees": 0.0, "k_mesh": [5, 1, 1], "electron_barrier_with_HSE06_edges_eV": 1.77, "ceramic_HSE06_gap_on_its_mesh_eV": 5.29, "barrier_range_over_the_middle_atoms_eV": 0.28, "barrier_definition": "The bulk's HSE06 conduction edge, lined up on the electrostatic potential at the slab's middle atoms, less the slab's r²SCAN+rVV10 Fermi level. The range is the span of those atoms' line-ups. That span is between single sites of a thin, relaxed slab, and isn't the mean's error. In 173 test designs the innermost atoms alone moved the mean by at most about 0.25 eV.", "bulk_HSE06_and_r2SCAN_edges_seconds_on_16_CPUs": 36, "crystals": ["LaAlO₃ is indexed in R-3c, with a = 5.353 Å, c = 13.077 Å, as DFT relaxed it. It started from the Crystallography Open Database's entry 1521190, which PET-MAD relaxed first.", "Cu₃Au is indexed in Pm-3m, with a = 3.716 Å, as DFT relaxed it. It started from the Crystallography Open Database's entry 9013496, which PET-MAD relaxed first."], "structure_relaxed_by_PET_MAD": {"cell_angstrom": [[-3.093, 4.37, 0.0], [-18.522, -13.109, 0.0], [0.0, 0.0, 29.551]], "elements": ["O", "O", "O", "O", "O", "O", "La", "La", "La", "Al", "Al", "Al", "Al", "Al", "Al", "La", "La", "La", "O", "O", "O", "O", "O", "O", "O", "O", "O", "O", "O", "O", "O", "O", "O", "O", "O", "O", "La", "La", "La", "La", "La", "La", "Al", "Al", "Al", "Al", "Al", "Al", "O", "O", "O", "O", "O", "O", "O", "O", "O", "O", "O", "O", "O", "O", "O", "O", "O", "O", "La", "La", "La", "La", "La", "La", "Al", "Al", "Al", "Al", "Al", "Al", "O", "O", "O", "O", "O", "O", "O", "O", "O", "O", "O", "O", "O", "O", "O", "O", "O", "O", "La", "La", "La", "Al", "Al", "Al", "La", "La", "La", "Al", "Al", "Al", "O", "O", "O", "O", "O", "O", "O", "O", "O", "O", "O", "O", "Cu", "Cu", "Cu", "Cu", "Cu", "Cu", "Cu", "Cu", "Cu", "Cu", "Cu", "Cu", "Cu", "Cu", "Cu", "Au", "Au", "Au", "Au", "Au", "Cu", "Cu", "Cu", "Cu", "Cu", "Cu", "Cu", "Cu", "Cu", "Cu", "Cu", "Cu", "Cu", "Cu", "Cu", "Au", "Au", "Au", "Au", "Au", "Cu", "Cu", "Cu", "Cu", "Cu", "Cu", "Cu", "Cu", "Cu", "Cu", "Cu", "Cu", "Cu", "Cu", "Cu", "Au", "Au", "Au", "Au", "Au", "Cu", "Cu", "Cu", "Cu", "Cu", "Cu", "Cu", "Cu", "Cu", "Cu", "Cu", "Cu", "Cu", "Cu", "Cu", "Au", "Au", "Au", "Au", "Au"], "positions_angstrom": [[-5.192, 0.827, 5.5], [-11.366, -3.542, 5.5], [-17.54, -7.912, 5.5], [-7.125, -2.988, 5.5], [-13.299, -7.357, 5.5], [-19.473, -11.727, 5.5], [-6.18, -1.087, 6.442], [-12.354, -5.456, 6.442], [-18.528, -9.826, 6.442], [-6.291, -4.184, 6.59], [-12.465, -8.553, 6.59], [-18.639, -12.923, 6.59], [-6.043, 2.012, 6.59], [-12.217, -2.358, 6.59], [-18.391, -6.727, 6.59], [-3.085, 1.086, 6.442], [-9.259, -3.283, 6.442], [-15.433, -7.653, 6.442], [-7.694, 1.06, 6.476], [-13.868, -3.309, 6.476], [-20.042, -7.679, 6.476], [-1.564, -1.055, 6.476], [-7.738, -5.425, 6.476], [-13.912, -9.794, 6.476], [-3.945, -1.035, 7.612], [-10.119, -5.405, 7.612], [-16.293, -9.774, 7.612], [-2.294, 3.178, 7.612], [-8.467, -1.192, 7.612], [-14.641, -5.561, 7.612], [-5.43, 1.244, 8.087], [-11.604, -3.126, 8.087], [-17.778, -7.495, 8.087], [-6.812, -3.35, 8.087], [-12.986, -7.72, 8.087], [-19.16, -12.09, 8.087], [-1.53, -1.082, 9.212], [-7.704, -5.452, 9.212], [-13.878, -9.821, 9.212], [-7.708, 1.101, 9.212], [-13.882, -3.268, 9.212], [-20.056, -7.638, 9.212], [-4.616, 0.005, 9.183], [-10.79, -4.365, 9.183], [-16.963, -8.734, 9.183], [-7.71, -2.17, 9.183], [-13.883, -6.54, 9.183], [-20.057, -10.909, 9.183], [-3.015, 1.014, 9.175], [-9.189, -3.355, 9.175], [-15.363, -7.725, 9.175], [-6.226, -0.996, 9.175], [-12.399, -5.365, 9.175], [-18.573, -9.735, 9.175], [-2.43, 3.291, 10.459], [-8.604, -1.079, 10.459], [-14.777, -5.448, 10.459], [-3.884, -1.201, 10.459], [-10.058, -5.57, 10.459], [-16.232, -9.94, 10.459], [-5.257, 1.106, 10.608], [-11.431, -3.263, 10.608], [-17.605, -7.633, 10.608], [-6.884, -3.141, 10.608], [-13.058, -7.511, 10.608], [-19.232, -11.88, 10.608], [-6.162, -1.078, 11.836], [-12.316, -5.439, 11.834], [-18.502, -9.806, 11.825], [-3.07, 1.112, 11.828], [-9.237, -3.265, 11.839], [-15.409, -7.627, 11.822], [-6.143, -4.367, 11.892], [-12.327, -8.729, 11.874], [-18.494, -13.09, 11.879], [-6.168, 2.206, 11.887], [-12.321, -2.16, 11.883], [-18.509, -6.53, 11.879], [-7.636, 1.013, 11.903], [-13.812, -3.348, 11.902], [-19.982, -7.709, 11.894], [-1.582, -0.98, 11.902], [-7.753, -5.355, 11.897], [-13.93, -9.73, 11.882], [-3.976, -0.991, 13.002], [-10.125, -5.372, 13.012], [-16.305, -9.716, 12.994], [-2.254, 3.169, 12.996], [-8.439, -1.253, 13.005], [-14.627, -5.589, 13.007], [-6.782, -3.358, 13.483], [-13.002, -7.728, 13.457], [-19.122, -12.064, 13.471], [-5.43, 1.278, 13.471], [-11.576, -3.124, 13.456], [-17.77, -7.474, 13.467], [-1.531, -1.045, 14.616], [-7.681, -5.427, 14.663], [-13.852, -9.793, 14.606], [-4.542, -0.061, 14.446], [-10.704, -4.474, 14.476], [-16.876, -8.82, 14.446], [-7.687, 1.12, 14.676], [-13.834, -3.27, 14.569], [-20.032, -7.626, 14.635], [-7.758, -2.078, 14.471], [-13.944, -6.422, 14.453], [-20.124, -10.786, 14.437], [-3.008, 1.073, 14.46], [-9.195, -3.336, 14.55], [-15.39, -7.639, 14.563], [-6.181, -1.008, 14.515], [-12.342, -5.428, 14.474], [-18.532, -9.745, 14.526], [-20.979, -9.673, 15.616], [-8.604, -0.918, 15.58], [-14.725, -5.233, 15.61], [-3.73, -1.188, 15.616], [-9.914, -5.69, 15.608], [-16.057, -10.004, 15.558], [-14.27, -4.752, 17.505], [-12.44, 0.675, 17.662], [-25.971, -11.784, 17.821], [-24.24, -6.11, 17.438], [-19.213, -5.567, 17.524], [-18.307, -2.796, 17.674], [-13.41, -1.782, 17.501], [-26.978, -14.204, 17.53], [-25.036, -9.266, 17.456], [-20.136, -8.017, 17.79], [-15.861, -2.416, 17.7], [-10.976, -1.438, 17.848], [-27.602, -9.49, 17.694], [-22.792, -8.314, 17.851], [-17.702, -7.645, 17.728], [-16.776, -4.966, 17.726], [-14.944, 0.408, 17.523], [-28.482, -12.007, 17.514], [-23.476, -11.468, 17.518], [-21.707, -5.888, 17.628], [-16.816, -3.483, 19.819], [-11.865, -2.711, 19.825], [-28.548, -10.548, 19.757], [-23.59, -9.826, 19.699], [-18.691, -8.766, 19.792], [-17.728, -6.168, 19.802], [-15.884, -0.891, 19.71], [-10.966, 0.046, 19.804], [-24.486, -12.289, 19.811], [-22.624, -6.938, 19.86], [-15.262, -5.694, 19.788], [-13.426, -0.488, 19.727], [-27.036, -12.733, 19.794], [-24.973, -7.591, 19.523], [-20.193, -6.536, 19.776], [-19.283, -4.007, 19.75], [-14.319, -3.096, 19.669], [-9.406, -2.174, 19.776], [-26.068, -10.091, 19.784], [-21.18, -9.248, 19.788], [-16.33, -6.824, 21.905], [-14.481, -1.58, 21.905], [-28.061, -13.815, 21.905], [-26.212, -8.571, 21.905], [-21.271, -7.697, 21.905], [-15.405, -4.202, 21.905], [-13.557, 1.042, 21.905], [-27.137, -11.193, 21.905], [-22.196, -10.319, 21.905], [-20.347, -5.076, 21.905], [-17.876, -4.639, 21.905], [-12.935, -3.765, 21.905], [-29.608, -11.63, 21.905], [-24.666, -10.756, 21.905], [-22.818, -5.513, 21.905], [-16.952, -2.017, 21.905], [-12.01, -1.143, 21.905], [-25.591, -13.378, 21.905], [-23.742, -8.134, 21.905], [-18.8, -7.26, 21.905], [-14.066, -4.784, 24.051], [-12.218, 0.459, 24.051], [-25.798, -11.776, 24.051], [-23.949, -6.532, 24.051], [-19.008, -5.658, 24.051], [-18.083, -3.036, 24.051], [-13.142, -2.163, 24.051], [-26.722, -14.397, 24.051], [-24.874, -9.154, 24.051], [-19.932, -8.28, 24.051], [-15.613, -2.6, 24.051], [-10.671, -1.726, 24.051], [-27.344, -9.591, 24.051], [-22.403, -8.717, 24.051], [-17.462, -7.843, 24.051], [-16.537, -5.221, 24.051], [-14.688, 0.022, 24.051], [-28.269, -12.213, 24.051], [-23.327, -11.339, 24.051], [-21.478, -6.095, 24.051]]}, "structure_relaxed_by_DFT": {"cell_angstrom": [[-3.093, 4.37, 0.0], [-18.522, -13.109, 0.0], [0.0, 0.0, 29.551]], "elements": ["O", "O", "O", "O", "O", "O", "La", "La", "La", "Al", "Al", "Al", "Al", "Al", "Al", "La", "La", "La", "O", "O", "O", "O", "O", "O", "O", "O", "O", "O", "O", "O", "O", "O", "O", "O", "O", "O", "La", "La", "La", "La", "La", "La", "Al", "Al", "Al", "Al", "Al", "Al", "O", "O", "O", "O", "O", "O", "O", "O", "O", "O", "O", "O", "O", "O", "O", "O", "O", "O", "La", "La", "La", "La", "La", "La", "Al", "Al", "Al", "Al", "Al", "Al", "O", "O", "O", "O", "O", "O", "O", "O", "O", "O", "O", "O", "O", "O", "O", "O", "O", "O", "La", "La", "La", "Al", "Al", "Al", "La", "La", "La", "Al", "Al", "Al", "O", "O", "O", "O", "O", "O", "O", "O", "O", "O", "O", "O", "Cu", "Cu", "Cu", "Cu", "Cu", "Cu", "Cu", "Cu", "Cu", "Cu", "Cu", "Cu", "Cu", "Cu", "Cu", "Au", "Au", "Au", "Au", "Au", "Cu", "Cu", "Cu", "Cu", "Cu", "Cu", "Cu", "Cu", "Cu", "Cu", "Cu", "Cu", "Cu", "Cu", "Cu", "Au", "Au", "Au", "Au", "Au", "Cu", "Cu", "Cu", "Cu", "Cu", "Cu", "Cu", "Cu", "Cu", "Cu", "Cu", "Cu", "Cu", "Cu", "Cu", "Au", "Au", "Au", "Au", "Au", "Cu", "Cu", "Cu", "Cu", "Cu", "Cu", "Cu", "Cu", "Cu", "Cu", "Cu", "Cu", "Cu", "Cu", "Cu", "Au", "Au", "Au", "Au", "Au"], "positions_angstrom": [[-5.192, 0.827, 5.5], [-11.366, -3.542, 5.5], [-17.54, -7.912, 5.5], [-7.125, -2.988, 5.5], [-13.299, -7.357, 5.5], [-19.473, -11.727, 5.5], [-6.18, -1.087, 6.442], [-12.354, -5.456, 6.442], [-18.528, -9.826, 6.442], [-6.291, -4.184, 6.59], [-12.465, -8.553, 6.59], [-18.639, -12.923, 6.59], [-6.043, 2.012, 6.59], [-12.217, -2.358, 6.59], [-18.391, -6.727, 6.59], [-3.085, 1.086, 6.442], [-9.259, -3.283, 6.442], [-15.433, -7.653, 6.442], [-7.694, 1.06, 6.476], [-13.868, -3.309, 6.476], [-20.042, -7.679, 6.476], [-1.564, -1.055, 6.476], [-7.738, -5.425, 6.476], [-13.912, -9.794, 6.476], [-3.945, -1.035, 7.612], [-10.119, -5.405, 7.612], [-16.293, -9.774, 7.612], [-2.294, 3.178, 7.612], [-8.467, -1.192, 7.612], [-14.641, -5.561, 7.612], [-5.43, 1.244, 8.087], [-11.604, -3.126, 8.087], [-17.778, -7.495, 8.087], [-6.812, -3.35, 8.087], [-12.986, -7.72, 8.087], [-19.16, -12.09, 8.087], [-1.53, -1.082, 9.212], [-7.704, -5.452, 9.212], [-13.878, -9.821, 9.212], [-7.708, 1.101, 9.212], [-13.882, -3.268, 9.212], [-20.056, -7.638, 9.212], [-4.616, 0.005, 9.183], [-10.79, -4.365, 9.183], [-16.963, -8.734, 9.183], [-7.71, -2.17, 9.183], [-13.883, -6.54, 9.183], [-20.057, -10.909, 9.183], [-3.015, 1.014, 9.175], [-9.189, -3.355, 9.175], [-15.363, -7.725, 9.175], [-6.226, -0.996, 9.175], [-12.399, -5.365, 9.175], [-18.573, -9.735, 9.175], [-2.43, 3.291, 10.459], [-8.604, -1.079, 10.459], [-14.777, -5.448, 10.459], [-3.884, -1.201, 10.459], [-10.058, -5.57, 10.459], [-16.232, -9.94, 10.459], [-5.257, 1.106, 10.608], [-11.431, -3.263, 10.608], [-17.605, -7.633, 10.608], [-6.884, -3.141, 10.608], [-13.058, -7.511, 10.608], [-19.232, -11.88, 10.608], [-6.16, -1.079, 11.855], [-12.316, -5.443, 11.845], [-18.506, -9.81, 11.84], [-3.073, 1.11, 11.845], [-9.237, -3.268, 11.858], [-15.41, -7.627, 11.838], [-6.144, -4.364, 11.891], [-12.328, -8.728, 11.876], [-18.496, -13.087, 11.881], [-6.168, 2.205, 11.887], [-12.321, -2.162, 11.882], [-18.507, -6.53, 11.88], [-7.635, 1.014, 11.892], [-13.812, -3.346, 11.889], [-19.981, -7.71, 11.883], [-1.585, -0.978, 11.893], [-7.752, -5.356, 11.887], [-13.93, -9.728, 11.872], [-3.972, -0.989, 13.004], [-10.121, -5.37, 13.009], [-16.308, -9.711, 12.985], [-2.255, 3.17, 12.995], [-8.433, -1.248, 13.004], [-14.616, -5.586, 13.0], [-6.788, -3.355, 13.468], [-13.006, -7.725, 13.444], [-19.129, -12.056, 13.458], [-5.428, 1.266, 13.457], [-11.575, -3.13, 13.446], [-17.768, -7.472, 13.458], [-1.535, -1.051, 14.609], [-7.684, -5.441, 14.649], [-13.849, -9.792, 14.618], [-4.538, -0.066, 14.458], [-10.702, -4.483, 14.482], [-16.874, -8.824, 14.44], [-7.685, 1.115, 14.665], [-13.839, -3.268, 14.567], [-20.035, -7.631, 14.631], [-7.761, -2.078, 14.474], [-13.944, -6.416, 14.452], [-20.133, -10.779, 14.442], [-3.012, 1.076, 14.453], [-9.197, -3.332, 14.531], [-15.397, -7.634, 14.54], [-6.179, -1.017, 14.508], [-12.338, -5.432, 14.461], [-18.536, -9.738, 14.505], [-20.995, -9.657, 15.602], [-8.61, -0.916, 15.567], [-14.728, -5.223, 15.585], [-3.72, -1.206, 15.599], [-9.906, -5.697, 15.594], [-16.055, -10.007, 15.538], [-14.278, -4.782, 17.483], [-12.436, 0.658, 17.603], [-25.949, -11.827, 17.786], [-24.248, -6.133, 17.411], [-19.226, -5.558, 17.486], [-18.311, -2.804, 17.607], [-13.394, -1.782, 17.486], [-26.969, -14.222, 17.497], [-24.995, -9.334, 17.438], [-20.151, -8.0, 17.752], [-15.864, -2.433, 17.644], [-10.969, -1.455, 17.798], [-27.584, -9.549, 17.601], [-22.782, -8.297, 17.804], [-17.72, -7.639, 17.691], [-16.786, -4.96, 17.703], [-14.945, 0.391, 17.496], [-28.478, -12.024, 17.49], [-23.46, -11.556, 17.433], [-21.725, -5.871, 17.563], [-16.829, -3.482, 19.765], [-11.882, -2.709, 19.767], [-28.56, -10.536, 19.696], [-23.599, -9.857, 19.617], [-18.705, -8.778, 19.734], [-17.741, -6.164, 19.749], [-15.893, -0.893, 19.664], [-10.98, 0.038, 19.738], [-24.47, -12.304, 19.751], [-22.629, -6.925, 19.794], [-15.269, -5.707, 19.729], [-13.434, -0.488, 19.68], [-27.042, -12.745, 19.741], [-24.979, -7.605, 19.485], [-20.202, -6.535, 19.72], [-19.295, -4.004, 19.686], [-14.333, -3.102, 19.611], [-9.419, -2.184, 19.719], [-26.078, -10.115, 19.722], [-21.198, -9.242, 19.727], [-16.321, -6.82, 21.821], [-14.472, -1.577, 21.821], [-28.053, -13.811, 21.821], [-26.204, -8.568, 21.821], [-21.262, -7.694, 21.821], [-15.397, -4.198, 21.821], [-13.548, 1.045, 21.821], [-27.128, -11.19, 21.821], [-22.187, -10.316, 21.821], [-20.338, -5.072, 21.821], [-17.867, -4.635, 21.821], [-12.926, -3.761, 21.821], [-29.599, -11.627, 21.821], [-24.658, -10.753, 21.821], [-22.809, -5.509, 21.821], [-16.943, -2.014, 21.821], [-12.002, -1.14, 21.821], [-25.582, -13.374, 21.821], [-23.733, -8.131, 21.821], [-18.792, -7.257, 21.821], [-14.058, -4.781, 23.966], [-12.209, 0.462, 23.966], [-25.789, -11.772, 23.966], [-23.94, -6.529, 23.966], [-18.999, -5.655, 23.966], [-18.075, -3.033, 23.966], [-13.133, -2.159, 23.966], [-26.714, -14.394, 23.966], [-24.865, -9.15, 23.966], [-19.923, -8.277, 23.966], [-15.604, -2.596, 23.966], [-10.662, -1.722, 23.966], [-27.335, -9.588, 23.966], [-22.394, -8.714, 23.966], [-17.453, -7.84, 23.966], [-16.528, -5.218, 23.966], [-14.68, 0.026, 23.966], [-28.26, -12.209, 23.966], [-23.318, -11.335, 23.966], [-21.47, -6.092, 23.966]]}, "run_times": ["search of a film's placings with PET-MAD (200 atoms): 214 s on 16 vCPUs (Intel Xeon).", "r²SCAN+rVV10 relaxation of a slab, 5 runs (80 to 200 atoms): 57 to 634 s each on 16 vCPUs (AMD EPYC).", "r²SCAN+rVV10 levels of a slab (200 atoms): 208 s on 16 vCPUs (AMD EPYC)."]}